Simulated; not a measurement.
{"formula": "Rb3Hg2F9", "space_group": "P-3m1", "property": "effective masses", "method": {"name": "r²SCAN without spin–orbit coupling or phonons, as the bare bands' conductivity masses, averaged over each edge's carriers at 300 K", "program": "The DFT code and BoltzTraP2 26.3.1", "known_error": "We have no test on magnets, whose masses depend strongly on the functional."}, "notes": ["A carrier's mass is the harmonic mean over directions.", "The distance to the next band is the least at one k-point, among the states within 0.1 eV of the edge.", "The masses are averaged over magnetic domains.", "The moments are held in their order, which a real crystal may have lost at 300 K. Another order, even of nearly the same energy, can halve or double a heavy mass.", "The remaining notes are on the crystal's structure and ground state.", "r²SCAN can choose the wrong magnetic order, or give one to a crystal that really has none."], "caution": "Some of these results are doubtful; see the notes after them.", "values": {"electron_mass_mₑ": 1.7, "electron_masses_by_direction_mₑ": {"in the ab plane": 1.2, "along c": 7.7}, "electron_density_of_states_mass_mₑ": 2.0, "effective_density_of_conduction_states_at_300_K_per_cm3": 7.3e+19, "distance_to_the_next_conduction_band_of_its_spin_eV": 0.0, "hole_mass_mₑ": 2.6, "hole_masses_by_direction_mₑ": {"in the ab plane": 1.9, "along c": 9.6}, "hole_density_of_states_mass_mₑ": 4.3, "effective_density_of_valence_states_at_300_K_per_cm3": 2.2e+20, "distance_to_the_next_valence_band_of_its_spin_eV": 0.0}, "structure": {"cell": {"a": 6.165, "c": 7.827}, "sites": [["Rb", "1a", 0, 0, 0], ["Rb", "2d", "1/3", "2/3", 0.3697], ["Hg", "2d", "1/3", "2/3", 0.8349], ["F", "3e", 0.5, 0, 0], ["F", "6i", 0.1682, 0.8318, 0.6862]], "relaxed_in": "r²SCAN", "starting_structure": "a calculated one from the Alexandria database"}, "ground_state": {"method": "r²SCAN", "program": "dft", "energy_above_hull_meV_per_atom": 46, "magnetic_order": "antiferromagnetic", "kind_of_order_is_decided_in_this_method": false}, "notes_on_the_results": {"notes": ["The gap of these bands, 0.19 eV, is well under HSE06's, 0.47, so their edges may be other states than the real ones, or have other shapes.", "The magnetic cell is twice as large as the crystal's primitive cell. That folds the bands, so the next band can be the same one, brought from another wavevector.", "The remaining notes are on the crystal's structure and ground state.", "The magnetic order is undecided, since the states that were compared may fill their orbitals differently.", "In its magnetic order, a distortion strains the crystal by up to 1.8% and shifts atoms by up to 0.04 Å, which is averaged out in the structure that is given.", "In r²SCAN, a gap as narrow as this crystal's is often half the real one, or less."]}, "run_times": {"this_property": ["r²SCAN single point with band energies, 6 runs (28 atoms, 72 k-points, spin-polarised): from 36 s (bands at 1 k-point) to 3.3 min (bands at 320 k-points) on 16 vCPUs (Intel Xeon), summing to 11 min.", "BoltzTraP2, band interpolation and Boltzmann transport (28 atoms, 10 bands, 533 irreducible k-points): 5 s on 4 vCPUs (Intel Xeon).", "Together these used 2.9 vCPU-hours."]}}